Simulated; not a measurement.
{"formula": "Ba3ZrRu2O9", "space_group": "P6_3/mmc", "property": "relaxed structure and formation energy", "method": {"name": "r²SCAN", "program": "dft", "known_error": "On oxides and halides in our tests, it missed measured formation enthalpies by 0.07 eV per atom and volumes by 1% on average. Its competing phases and elements may have used any of our builds. Put on one zero, their energies agreed within 0.13 meV per atom in nine of ten, but about one magnetic run in fifty ended in another state."}, "notes": ["A learned potential took the relaxation's first steps, and DFT finished it. No distortion of lower symmetry was looked for, except any that an order of spins or orbitals brings, so the crystal may be unstable against one.", "The hull is built from a list of measured and predicted phases of these elements, in the same method. Most of those were relaxed by a learned potential and then loosely by DFT, which in a few left the potential's cell as it was.", "In our tests the cohesive energies of 22 transition metals missed by 0.4 eV per atom on average, and a compound carries its elements' errors in proportion.", "The states at the Fermi level are averaged over about 0.1 eV.", "A label such as Ba1 counts that element's sites, in the structure's order.", "The formation energy is relative to bcc Ba, ω-Zr (lower in r²SCAN than its usual form), hcp Ru and O₂ molecules.", "Our list of phases has no other structure of this formula, so none was compared.", "Without a U, r²SCAN can turn an insulating oxide or halide with moments into a metal.", "The calculation leaves out spin–orbit coupling, which is strong on Ru, and can change or remove the moments, and with them the order and any gap.", "r²SCAN can give a metal moments that are too large, or that the real one lacks, and can choose the wrong order."], "caution": "Some of these results are doubtful; see the notes after them.", "values": {"formation_energy_eV_per_atom": -2.567, "energy_above_hull_meV_per_atom": 6, "cohesive_energy_eV_per_atom": 5.9, "band_gap_eV": 0.0, "states_at_fermi_level_per_eV_per_atom": 0.28, "unenhanced_sommerfeld_coefficient_mJ_per_K2_per_mol_of_atoms": 0.67, "density_g_per_cm3": 6.77, "volume_Å3_per_atom": 13.9, "magnetic_order": "ferromagnetic", "kind_of_order_is_decided_in_this_method": false, "net_moment_μB_per_formula_unit": 2.01, "dimensions_of_bonding": 3, "is_polar": false, "nearest_neighbours_Å": {"Ru–O": 2.0, "Zr–O": 2.09, "Ba–O": 2.87}, "neighbours": {"Ba1": "12 O (6 at 2.90 and 6 at 2.93 Å) [BaO₁₂ anticuboctahedron]", "Ba2": "12 O (3 at 2.87, 6 at 2.91 and 3 at 3.00 Å) [BaO₁₂ cuboctahedron]", "Zr": "6 O at 2.09 Å [ZrO₆ octahedron]", "Ru": "6 O at 2.00 Å and 1 Ru at 2.47 Å [RuO₆ octahedron, angles 86 to 92°]", "O1": "2 Ru at 2.00 Å (76° apart) and 4 Ba (2 at 2.87 and 2 at 2.90 Å)", "O2": "1 Ru at 2.00 Å, 1 Zr at 2.09 Å (Ru–O–Zr 180°) and 4 Ba (2 at 2.91, 1 at 2.93 and 1 at 3.00 Å)"}, "shortest_distances_of_other_pairs_Å": {"Ba–Ru": 3.5, "Ba–Zr": 3.57}, "lowest_mixture_of_other_formulas": [{"formula": "Ba4ZrRu3O12", "space_group": "R-3m", "share_of_atoms": 0.889, "formation_energy_eV_per_atom": -2.446, "structure_is_from": "the Materials Project"}, {"formula": "BaZrO3", "space_group": "Pm-3m", "share_of_atoms": 0.111, "formation_energy_eV_per_atom": -3.596, "structure_is_from": "the Materials Project"}], "energy_above_that_mixture_meV_per_atom": 6}, "measured": ["Measured at an unlisted temperature: a = 5.783 Å and c = 14.251 Å (Schüpp-Niewa et al., Zeitschrift für anorganische und allgemeine Chemie 632, 572, 2006; COD 1528859). The relaxed volume is 1.0% larger. In the measured cell, the relaxed fractional coordinates put every atom within 0.03 Å of its measured place.", "Measured: volume 13.76 Å³/atom (diffraction)."], "structure": {"cell": {"a": 5.804, "c": 14.29}, "sites": [["Ba", "2b", 0, 0, 0.25], ["Ba", "4f", "1/3", "2/3", 0.0922], ["Zr", "2a", 0, 0, 0], ["Ru", "4f", "1/3", "2/3", 0.6637], ["O", "6h", 0.5105, 0.021, 0.25], ["O", "12k", 0.1704, 0.3408, 0.5833]], "relaxed_in": "r²SCAN", "before_relaxation": {"source": "a measured one from the Crystallography Open Database", "space_group": "P6_3/mmc", "cell": {"a": 5.783, "c": 14.251}, "sites": [["Ba", "2b", 0, 0, 0.25], ["Ba", "4f", "1/3", "2/3", 0.0919], ["Zr", "2a", 0, 0, 0], ["Ru", "4f", "1/3", "2/3", 0.6618], ["O", "6h", 0.5132, 0.0264, 0.25], ["O", "12k", 0.1689, 0.3378, 0.5827]]}}, "notes_on_the_results": {"notes": ["Through its 12 O, Ba1 shares faces with 6 Ba, 2 Zr and 6 Ru, and corners with 12 Ba. Through its 12 O, Ba2 shares faces with 7 Ba, 3 Zr and 4 Ru, and corners with 9 Ba and 3 Ru. Through its 6 O, Zr shares faces with 8 Ba, and corners with 6 Ru. Through its 6 O, Ru shares faces with 7 Ba and 1 Ru, and corners with 3 Ba and 3 Zr.", "The relaxed crystal is itself among the listed phases, one from the Materials Project, and the Materials Project or the COD lists a sample in its space group.", "The magnetic order is undecided, since the lowest states are too close to rank with confidence.", "The Ru ions lie on a symmetry axis and, by a rough count from the net moment, may have their d level partly filled. Uniform strains that split it led to no clearly lower state, but no run started from a Jahn–Teller distortion that alternates from ion to ion. So r²SCAN could have missed a gap that needs such a distortion, or an order of the orbitals or charges."]}, "run_times": {"relaxation_and_ground_state": ["The learned potential PET-MAD, first guess at the structure, which DFT may not use (30 atoms): 10 s on 4 vCPUs (AMD EPYC).", "r²SCAN single point, 3 runs (30 atoms): from 12 s (108 k-points, light settings) to 24 s (32 k-points, spin-polarised) on 4 vCPUs (AMD EPYC), summing to 55 s.", "r²SCAN single point, 17 runs (spin-polarised): from 10 s (30 atoms, 108 k-points, light settings) to 65 s (30 atoms, 324 k-points) on 16 vCPUs (AMD EPYC), summing to 6.7 min.", "r²SCAN relaxation, 4 runs (30 atoms, 147 k-points, spin-polarised, 5 steps): 23 to 45 s each on 16 vCPUs (AMD EPYC), summing to 2.2 min.", "r²SCAN single point with band energies, 2 runs (30 atoms, 324 k-points, spin-polarised): 25 s (bands at 8 k-points) and 45 s (bands at 71 k-points) on 16 vCPUs (AMD EPYC).", "Together these used 2.8 vCPU-hours."]}}